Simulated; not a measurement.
{"formula": "CdZn2F6", "space_group": "C2/m", "property": "relaxed structure and formation energy", "method": {"name": "r²SCAN", "program": "dft", "known_error": "On oxides and halides in our tests, it missed measured formation enthalpies by 0.07 eV per atom and volumes by 1% on average. Its competing phases and elements may have used any of our builds. Put on one zero, their energies agreed within 0.13 meV per atom in nine of ten, but about one magnetic run in fifty ended in another state."}, "notes": ["A learned potential took the relaxation's first steps, and DFT finished it. No distortion of lower symmetry was looked for, except any that an order of spins or orbitals brings, so the crystal may be unstable against one.", "The hull is built from a list of measured and predicted phases of these elements, in the same method. Most of those were relaxed by a learned potential and then loosely by DFT, which in a few left the potential's cell as it was.", "A label such as F1 counts that element's sites, in the structure's order.", "The formation energy is relative to hcp Cd, hcp Zn and F₂ molecules.", "Our list of phases has no other structure of this formula, so none was compared.", "The gap of a halide in r²SCAN is typically 25 to 35% too narrow, by our tests."], "values": {"formation_energy_eV_per_atom": -2.52, "energy_above_hull_meV_per_atom": 39, "cohesive_energy_eV_per_atom": 3.55, "band_gap_eV": 3.78, "gap_is_direct": false, "least_direct_gap_eV": 4.24, "density_g_per_cm3": 4.97, "volume_Å3_per_atom": 13.27, "magnetic_order": "none", "dimensions_of_bonding": 3, "is_polar": false, "nearest_neighbours_Å": {"Zn–F": 1.97, "Cd–F": 2.21}, "neighbours": {"Cd": "6 F (2 at 2.21 and 4 at 2.32 Å) [CdF₆ octahedron, angles 69 to 111°]", "Zn": "6 F at 1.97 to 2.19 Å [ZnF₆ octahedron, uneven bonds, angles 77 to 104°]", "F1": "2 Zn at 1.99 and 2.07 Å and 1 Cd at 2.21 Å", "F2": "3 Zn (2 at 1.97 and 1 at 2.19 Å)", "F3": "1 Zn at 1.97 Å and 2 Cd at 2.32 Å"}, "shortest_distances_of_other_pairs_Å": {"Zn–Zn": 3.13, "Cd–Zn": 3.65, "Cd–Cd": 3.83}, "lowest_mixture_of_other_formulas": [{"formula": "ZnF2", "space_group": "P4_2/mnm", "share_of_atoms": 0.667, "formation_energy_eV_per_atom": -2.591, "structure_is_from": "the Materials Project"}, {"formula": "CdF2", "space_group": "Fm-3m", "share_of_atoms": 0.333, "formation_energy_eV_per_atom": -2.495, "structure_is_from": "the Materials Project"}], "energy_above_that_mixture_meV_per_atom": 39}, "structure": {"cell": {"a": 10.231, "b": 3.825, "c": 6.979, "beta": 119.01}, "sites": [["Cd", "2a", 0, 0, 0], ["Zn", "4i", 0.1748, 0, 0.6106], ["F", "4i", 0.014, 0, 0.6938], ["F", "4i", 0.2872, 0, 0.4111], ["F", "4i", 0.3538, 0, 0.9029]], "relaxed_in": "r²SCAN", "before_relaxation": {"source": "a calculated one from the Alexandria database", "space_group": "C2/m", "cell": {"a": 10.48, "b": 3.885, "c": 7.108, "beta": 118.98}, "sites": [["Cd", "2a", 0, 0, 0], ["Zn", "4i", 0.1741, 0, 0.6108], ["F", "4i", 0.0144, 0, 0.6939], ["F", "4i", 0.2873, 0, 0.4115], ["F", "4i", 0.3545, 0, 0.9011]]}}, "notes_on_the_results": {"notes": ["Through its 6 F, Cd shares edges with 2 Cd, and corners with 8 Zn. Through its 6 F, Zn shares edges with 3 Zn, and corners with 4 Cd and 2 Zn (Zn–F–Zn 152°).", "No moments survive from a start with parallel spins.", "The band gap is indirect, from a point near k = (0.29, 0.44, 0.21) to Γ. The least direct gap lies at Γ. Here k is in the reciprocal axes of the conventional cell."]}, "run_times": {"relaxation_and_ground_state": ["The learned potential PET-MAD, first guess at the structure, which DFT may not use (9 atoms): 14 s on 4 vCPUs (Intel Xeon).", "r²SCAN single point, 2 runs (9 atoms): 11 s (100 k-points, spin-polarised) and 12 s (300 k-points) on 4 vCPUs (Intel Xeon).", "r²SCAN relaxation (9 atoms, 100 k-points, 6 steps): 12 s on 4 vCPUs (Intel Xeon).", "r²SCAN single point with band energies, 3 runs (9 atoms, 100 k-points): from 6 s (bands at 20 k-points) to 20 s (bands at 157 k-points) on 4 vCPUs (Intel Xeon), summing to 34 s.", "Together these used 5.5 vCPU-minutes."]}}